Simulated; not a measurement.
{"formula": "Ag2InAlO4", "space_group": "P-3m1", "property": "point defect", "of": {"defect": "Ag vacancy"}, "method": {"name": "DD-RSH-CAM supercell at one k-point, with the atoms held where r²SCAN left them after a search in PBEsol, and corrected for its size", "program": "VASP 6.6.1, with our DFT code for the band gap and the permittivities, and pydefect 0.10.1 for the correction"}, "notes": ["Charges from +1 to −1 were calculated, in a supercell of 96 atoms whose images lie 10.6 Å apart. There, at one mean-value k-point, away from Γ, VASP relaxed ten defect structures with PBEsol, and then, with r²SCAN, the best at each charge that the defect held. A relaxation stops, often at its first step in the second functional, once it is predicted to gain under 4 meV more in the first or 8 meV in the second, and that gain is counted. One that runs out of steps may have up to 50 meV left. The size correction (after Kumagai and Oba) uses a static permittivity of 7.8 to 10.8 by axis.", "In our tests on nine oxides of Zn, Cd or main-group metals, DD-RSH-CAM's gap was always wider than the measured one, by 0.7 eV on average. So this gap may be too wide, and levels may lie nearer one edge or both than is given.", "The remaining notes are on the crystal's structure and ground state.", "r²SCAN puts Cu's and Ag's filled d levels too high, so such a compound's gap is typically 0.8 to 1.5 eV too narrow, and can close."], "caution": "Some of these results are doubtful; see the notes after them.", "structure": {"cell": {"a": 3.071, "c": 12.557}, "sites": [["Ag", "2d", "1/3", "2/3", 0.2604], ["In", "1a", 0, 0, 0], ["Al", "1b", 0, 0, 0.5], ["O", "2d", "1/3", "2/3", 0.094], ["O", "2d", "1/3", "2/3", 0.4279]], "relaxed_in": "r²SCAN", "starting_structure": "a calculated one from the Open Quantum Materials Database"}, "values": {"host_band_gap_eV": 2.76, "stable_charges": [0, -1], "further_charges_may_be_stable": true, "transition_levels": [{"charges": "0/-1", "above_valence_band_eV": 0.76, "below_conduction_band_eV": 2.0}]}, "ground_state": {"method": "r²SCAN", "program": "our DFT code", "energy_above_hull_meV_per_atom": 96, "magnetic_order": "none"}, "notes_on_the_results": {"notes": ["VASP then ran DD-RSH-CAM on three of the defect's structures and on the perfect cell, with the atoms held. Those are the states that were stable in r²SCAN or might become so, and the hybrid hasn't tested any other charge. The valence-band top is the perfect cell's highest level, moved by r²SCAN's step from its k-point to the true top, and the gap of 2.8 eV is DD-RSH-CAM's by our DFT code. DD-RSH-CAM's share of exact exchange falls from 100% at short range to 19% at long range, which is the inverse of the crystal's electronic permittivity, and is half way between at 0.3 Å.", "As the Fermi level rises through the gap, the defect's charge goes from 0 to −1. (0/−1) lies 0.76 eV above the valence-band top and 2.00 eV below the conduction-band bottom. No positive state was found to be stable in the gap (but no starting structure put a second hole into the first one's distortion).", "Counting from the valence-band top, the study from r²SCAN's energies, in HSE06's gap of 2.0 eV, has (0/−1) at 0.27 eV. That puts (0/−1) 1.78 eV below HSE06's conduction-band bottom. That study's energy at a charge of 0 isn't plain r²SCAN's, whose self-interaction tends to spread a carrier. The trapped hole's energy is taken from its orbital, as calculated in the same structure without that carrier.", "At a charge of −1, its 2 nearest O (at first 2.10 Å away) move by under 0.05 Å on average. At a charge of 0, with one unpaired electron and 77% of the atoms' spin on one O, its 2 nearest O (at first 2.10 Å away) move about 0.05 Å outwards.", "At a charge of 0, DD-RSH-CAM leaves a force of 1.0 eV/Å, net of any in the perfect cell, on an atom, so that state might gain up to some tenths of an eV by relaxing."], "on_the_method": {"known_error": "This sort of defect wasn't checked systematically, but donors' levels deeper than 0.1 eV were 0.4 eV from measured ones on average, and anion vacancies' 0.2 eV."}}, "run_times": {"this_property": ["Our DFT code, r²SCAN DFPT permittivity and Born charges with their ground state (8 atoms, 225 k-points, further k-points of its own for the field's response): 30 s on 4 vCPUs (Intel Xeon 6975P-C).", "Our DFT code, RPA@r²SCAN dielectric matrix at one q-point with its ground state (8 atoms, 9 k-points, 921 empty bands, 150 eV screening cutoff): 8 s on 16 vCPUs (AMD EPYC).", "Our DFT code, DD-RSH-CAM single point (8 atoms, 225 k-points): 45 s on 16 vCPUs (AMD EPYC).", "Our DFT code, DD-RSH-CAM's screened stand-in single point with band energies (8 atoms, 225 k-points, bands at 2 k-points): 53 s on 16 vCPUs (Intel Xeon).", "Our DFT code, r²SCAN single point (8 atoms, 144 k-points): 8 s on 4 vCPUs (Intel Xeon).", "Our DFT code, HSE06 single point with band energies (8 atoms, 225 k-points, bands at 2 k-points): 27 s on 16 vCPUs (AMD EPYC).", "Our DFT code, r²SCAN single point with band energies (8 atoms, 225 k-points, bands at 4 k-points): 9 s on 4 vCPUs (Intel Xeon).", "Our DFT code, r²SCAN DFPT Γ-point phonons, permittivity and Born charges with their ground state (8 atoms, 225 k-points, further k-points of its own for the field's response): 31 s on 16 vCPUs (AMD EPYC).", "pydefect, finite-size charge corrections, 13 runs: 2 to 4 s each on 4 vCPUs (AMD EPYC), summing to 38 s.", "Its runs, timed or not, include those on the perfect crystal, and the semilocal search for the defect's structures."]}}